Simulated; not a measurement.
{"formula": "LiAc4AgO8", "space_group": "Cmmm", "property": "refractive index and optical absorption", "method": {"name": "r²SCAN by independent particles, moved to HSE06's gap, without excitons, local fields, phonons or spin–orbit coupling", "program": "dft", "known_error": "In our tests on 54 crystals with direct gaps over 1.2 eV, it missed the refractive index measured below the gap by 3% on average, while Abbe numbers were about a quarter too high, and absorption near the edge was often only half the measured."}, "notes": ["The onsets share the error of HSE06's gap. In our one test on a compound with trivalent Cu, Ag or Au, the mixed-valent AgO, HSE06's gap was a few tenths of an eV narrower than the measured one, though it often overstates other metals' gaps between d levels.", "Coordinates of k are in the reciprocal axes of the conventional cell.", "The remaining notes are on the crystal's structure and ground state.", "In our tests on oxides and fluorides of Cu or Ag that is beyond divalent, the gap in r²SCAN was typically 45 to 65% narrower than HSE06's, which may itself be too wide."], "caution": "Some of these results are doubtful; see the notes after them.", "structure": {"cell": {"a": 5.91, "b": 12.994, "c": 5.91}, "sites": [["Li", "2a", 0, 0, 0], ["Ag", "2c", 0.5, 0, 0.5], ["Ac", "4i", 0, 0.3524, 0], ["Ac", "4j", 0, 0.148, 0.5], ["O", "8m", 0.25, 0.25, 0.2494], ["O", "8o", 0.2564, 0, 0.2566]], "relaxed_in": "r²SCAN", "starting_structure": "a guess, made by putting other elements into another crystal's structure, and relaxing or resizing it with learned potentials"}, "values": {"refractive_index_at_long_wavelengths": 2.12, "electronic_permittivity": 4.51, "refractive_index_at_589_nm": 2.29, "refractive_index_at_589_nm_by_polarisation": {"along a": 2.38, "along b": 2.1, "along c": 2.38}, "birefringence_at_long_wavelengths": 0.226, "birefringence_at_589_nm": 0.28, "abbe_number": null, "onset_of_direct_absorption_at_1_per_μm_eV": 2.19, "onset_above_band_gap_eV": 0.41, "onset_of_direct_absorption_at_10_per_μm_eV": 3.42, "direct_absorption_at_589_nm_per_μm": 0.22, "efficiency_of_an_ideal_solar_cell_0.5_μm_thick_by_direct_absorption_percent": 14.2}, "ground_state": {"method": "r²SCAN", "program": "dft", "energy_above_hull_meV_per_atom": 0, "magnetic_order": "none"}, "notes_on_the_results": {"notes": ["Every transition is moved up by 1.02 eV, which makes the least direct gap 2.10 eV, as in HSE06. The band gap in HSE06 is 1.78 eV, and without phonons nothing is absorbed between the two.", "The transition across r²SCAN's least direct gap, at a point near k = (0.56, 0, 0.46), is weak: its Kane energy 2|p|²/m is 0.01 eV, as a mean over polarisations (0.00 along a, 0.04 along b and 0.00 along c). The first transition at that point whose mean Kane energy is 1 eV or more lies 2.18 eV higher.", "Some polarisation reaches 1 per μm at 2.12 eV, and at 2.20 eV all of them do, a spread of 0.09 eV. By axis, it is first reached at 2.20 eV along a, 2.12 eV along b and 2.20 eV along c.", "Up to 9 eV, the mean ε₂, smoothed by 0.1 eV, has peaks of 2.7 at 4.0 eV, 3.2 at 4.4 eV and 2.5 at 7.3 eV.", "Light of 589 nm lies above the direct gap, so the index there is the real part of a complex one, which we haven't tested and which can change fast with the wavelength. The mean index rises by 0.0724 from 656 to 486 nm, for an Abbe number of 17.8, which doesn't count, since the crystal absorbs at or near those wavelengths.", "Sunlight (AM1.5G) offers 20.2 mA/cm² above the band gap of 1.78 eV, of which a film 500 nm thick on a mirror, with no reflection at its front, absorbs 10.6 by direct transitions. With only the radiative loss of a perfect absorber with that gap, a film's efficiency would be 14.2%. With so indirect a gap a real film also absorbs with a phonon's help, as silicon does, and could be far more efficient.", "Spin–orbit coupling, which is left out, narrows the least direct gap by 0.10 eV, and may move the onsets by as much.", "In hindsight, the test on AgO probably shows no error of HSE06's."]}, "run_times": {"this_property": ["HSE06 single point with band energies (14 atoms, 90 k-points, bands at 8 k-points): 53 s on 32 vCPUs (Intel Xeon).", "r²SCAN single point with independent-particle optics, 2 runs (14 atoms, 144 k-points): 54 s (1 k-point for the optics, 67 empty bands) and 19 min (95 empty bands, k·p interpolation between the k-points) on 4 vCPUs (Intel Xeon).", "Together these used 1.8 vCPU-hours."]}}